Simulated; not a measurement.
{"formula": "AgHg2AlTe4", "space_group": "I-42m", "property": "point defect", "of": {"defect": "Sr on Ag's site"}, "method": {"name": "r²SCAN+rVV10 supercell at one k-point, searched from several starting structures in PBEsol, corrected for its size, and set against HSE06's band edges", "program": "VASP 6.6.1, with our DFT code for the band edges and the permittivity, and pydefect 0.10.1 for the correction", "known_error": "Twenty donors' levels were 0.15 eV from measured ones on average, but the seven deeper than 0.1 eV were 0.4 off and the worst 1.4; formation energies were 0.5 eV off for Schottky and Frenkel pairs, nearly all in halides, and a like calculation of neutral oxygen vacancies was 0.8 eV off."}, "notes": ["Charges from +1 to −1 were calculated, in a supercell of 48 atoms whose images lie 11.9 Å apart. There, at one mean-value k-point, away from Γ, VASP relaxed ten defect structures with PBEsol, and then, with r²SCAN+rVV10, the best at each charge that the defect held. A relaxation stops, often at its first step in the second functional, once it is predicted to gain under 4 meV more in the first or 8 meV in the second, and that gain is counted. One that runs out of steps may have up to 50 meV left. The size correction (after Kumagai and Oba) uses a static permittivity of 14.5 to 18.3 by axis.", "Only the nearest neighbours are listed, so longer bonds may be left out.", "The remaining notes are on the crystal's structure and ground state.", "The ground state's two gaps alone don't show whether spin–orbit coupling has inverted the bands.", "r²SCAN+rVV10 puts Cu's and Ag's filled d levels too high, so such a compound's gap is typically 0.6 to 1.1 eV too narrow, and can close.", "With spin–orbit coupling a gap in r²SCAN+rVV10 is usually too narrow, unless the bands are inverted, so it needn't be nearer the real one than the gap without."], "caution": "Some of these results are doubtful; see the notes after them.", "structure": {"cell": {"a": 6.433, "c": 12.531}, "sites": [["Ag", "2a", 0, 0, 0], ["Hg", "4d", 0, 0.5, 0.25], ["Al", "2b", 0, 0, 0.5], ["Te", "8i", 0.2401, 0.2401, 0.3834]], "relaxed_in": "r²SCAN+rVV10", "starting_structure": "a calculated one from the Alexandria database"}, "values": {"stable_charges": null, "transition_levels": null, "formation_energy_with_fermi_level_at_valence_band_top_eV": null, "formation_energy_with_fermi_level_in_mid_gap_eV": null}, "ground_state": {"method": "r²SCAN+rVV10", "program": "our DFT code", "energy_above_hull_meV_per_atom": 2, "magnetic_order": "none"}, "notes_on_the_results": {"notes": ["The band edges are HSE06's, by our DFT code, 1.0 eV apart. Aligned by the mean electrostatic potential, HSE06's valence-band top lies 0.25 eV below r²SCAN+rVV10's, and its conduction-band bottom 0.19 eV above r²SCAN+rVV10's, whose gap is 0.53 eV with the supercell's settings. These values leave out spin–orbit coupling, which narrows the ground state's gap by 0.21 eV. Unless it is said below, a deep level stays put while those edges move, so its depth changes by that edge's shift.", "The defect's levels aren't settled, since at a charge of −1 the whole cell rearranged. Started from the same rearrangement, the perfect supercell gains nothing that matters in PBEsol, so the rearrangement is the defect's own, and reaches too far for this cell.", "The study goes on without counting those runs of the defect, so none of the numbers below is settled. That leaves no calculated state at a charge of −1, though one there may be stable. It may lie far lower, so any formation energy below may be far too high, and any charge beyond those that were calculated is a guess. As the Fermi level rises through the gap, the defect's charge goes from +1 to 0. (+1/0) is shallow: no deeper state of its electron was found, and a hydrogen-like model with a calculated band mass of 0.084 free-electron masses binds it by under 0.01 eV.", "At a charge of +1, it has 4 Te at 3.13 Å, where Ag had 4 Te at 2.78 Å.", "Formation energy, not settled: 1.13 eV with the Fermi level in mid-gap (0.65 eV at the valence-band top and 1.61 eV at the conduction-band bottom), under the conditions of growth that favour the defect most, with chemical potentials, counted from the elements at 0 K, of −3.81 eV for Sr and 0.00 eV for Ag, in equilibrium with elemental Ag, solid AgAlTe₂ from the Materials Project and solid SrAl₂Te₄ (structure by analogy). These energies put the crystal 2 meV per atom above its competing phases of other formulas, which is within the functional's error, so it is taken as level with them, which narrows the chemical potentials' range or fixes them.", "At a charge of −1 at least one starting structure didn't settle, or rearranged the whole cell, and is left out. At a charge of −1 the extra electrons spread widely from each of the search's usual starting structures that settled in PBEsol, whose conduction band lies too low. So four distorted starting structures were relaxed again at a k-point where that band lies 0.42 eV higher. The lowest structure that kept those electrons localised is the best at that charge back at the usual k-point, but its distortion reaches too far for this cell. A DX centre isn't ruled out.", "These further numbers aren't settled. A state at a charge of −1 isn't counted, since the whole cell rearranged. If it is counted, then by r²SCAN+rVV10's own states, at +1 and −1, the uncounted state at a charge of −1 misses being stable by 0.64 eV."]}, "run_times": {"this_property": ["Our DFT code, r²SCAN single point, 2 runs (8 atoms): 5 s (32 k-points) and 15 s (147 k-points) on 4 vCPUs (AMD EPYC).", "Our DFT code, r²SCAN single point with band energies, 3 runs (8 atoms): from 11 s (75 k-points, bands at 4 k-points) to 24 s (5×5×5 k-mesh, bands at 61 k-points) on 4 vCPUs (AMD EPYC), summing to 50 s.", "Our DFT code, HSE06 single point with band energies (8 atoms, 75 k-points, bands at 2 k-points): 68 s on 16 vCPUs (AMD EPYC).", "Our DFT code, HSE06 single point (8 atoms, 75 k-points): 53 s on 16 vCPUs (AMD EPYC).", "Our DFT code, r²SCAN DFPT Γ-point phonons, permittivity and Born charges with their ground state (8 atoms, 147 k-points, further k-points of its own for the field's response): 84 s on 16 vCPUs (AMD EPYC).", "pydefect, finite-size charge corrections, 13 runs: 2 to 4 s each on 4 vCPUs (AMD EPYC), summing to 30 s.", "Its runs, timed or not, include those on the perfect crystal, and any on an element, but not those behind its hull of competing phases."]}}